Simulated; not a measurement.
{"formula": "La3HfBi5", "space_group": "P6_3/mcm", "property": "surface energy and work function", "of": {"face": "(1 1 -2 0)", "termination": "La, with Bi at 1.20 Å, 2 La at 1.87 Å, 2 Bi at 2.47 Å and Hf2Bi4 at 3.74 Å beneath it as cut"}, "method": {"name": "r²SCAN+rVV10 on a slab", "program": "dft", "known_error": "In our r²SCAN tests, work functions were 0.2 eV too low on average and up to 0.7 (37 faces of 16 crystals), and five elements' mean surface energies within 21% of measurement; compounds' are untested."}, "notes": ["The surface stress is rough: in our test on one face of a metal, it went from 0.8 to 1.9 N/m with the mesh and the thickness.", "The cut isn't flat, but goes round some atoms.", "The cut breaks 21.7 La–Bi (3.47 to 3.54 Å) and 7.2 La–La (4.00 Å) bonds per nm², for the two new faces together.", "The slab is bare and stoichiometric. A learned potential (PET-OMat) chose its cut and starting positions, from which r²SCAN+rVV10 relaxed it. A reconstruction may have been missed, and no other thickness was tried.", "The values leave out spin–orbit coupling."], "values": {"surface_energy_J_per_m2": 0.9, "work_function_eV": 2.71, "tensile_surface_stress_averaged_over_directions_N_per_m": 0.7, "outer_atoms_move_out_from_slab_middle_A": {"La": -0.41}}, "structure": {"cell": {"a": 9.812, "c": 6.507}, "sites": [["La", "6g", 0.3811, 0, 0.25], ["Hf", "2b", 0, 0, 0], ["Bi", "4d", "1/3", "2/3", 0], ["Bi", "6g", 0.7416, 0, 0.25]], "relaxed_in": "r²SCAN+rVV10", "starting_structure": "a measured one from the Crystallography Open Database", "slab": {"atoms": 54, "thickness_A": 14.7, "surface_cell": {"a": 6.51, "b": 17.0, "gamma": 90.0}}}, "ground_state": {"method": "r²SCAN+rVV10", "program": "dft", "energy_above_hull_meV_per_atom": 0, "magnetic_order": "none"}, "notes_on_the_results": {"notes": ["Another cut of this face gives 0.82 J/m²."]}, "run_times": {"this_property": ["The learned potential PET-OMat, first guess at the structure, which DFT may not use (18 atoms): 10 s on 4 vCPUs (AMD EPYC).", "The learned potential PET-OMat, screening and relaxations of candidate slabs, 3 runs (at most 112 atoms): from 47 s (1 face) to 5.0 min (11 faces) on 16 vCPUs, summing to 6.9 min.", "r²SCAN+rVV10 relaxation in a fixed cell, 5 runs (cell with vacuum): from 46 s (36 atoms, 16 k-points, 6 steps) to 5.3 min (72 atoms, 12 k-points, 7 steps) on 16 vCPUs (Intel Xeon), summing to 12 min.", "r²SCAN+rVV10 single point, 9 runs: from 25 s (18 atoms, 360 k-points) to 4.9 min (72 atoms, 24 k-points, cell with vacuum) on 16 vCPUs (Intel Xeon), summing to 18 min.", "Together these used 9.9 vCPU-hours.", "These runs were for 5 cuts of its faces together."]}}